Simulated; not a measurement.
{"formula": "Ca2BN2Br", "space_group": "R-3m", "property": "refractive index and optical absorption", "method": {"name": "r²SCAN by independent particles, moved to HSE06's gap, without excitons, local fields, phonons or spin–orbit coupling", "program": "dft", "known_error": "In our tests on 54 crystals with direct gaps over 1.2 eV, it missed the refractive index measured below the gap by 3% on average, while Abbe numbers were about a quarter too high, and absorption near the edge was often only half the measured."}, "notes": ["Local fields, which are strong in a molecule or a molecular ion, would lower the index most along its bonds, and can halve the birefringence.", "The onsets rest on HSE06's gap, which is too narrow in such halides, and leave out excitons, which lower a real edge and so take back part of that error. In our tests on five, that gap lay from 1.5 eV under the measured edge of absorption to 0.3 above it.", "The remaining notes are on the crystal's structure and ground state.", "The gap in r²SCAN is typically 20 to 30% too narrow, by our tests."], "structure": {"cell": {"a": 3.858, "c": 25.866}, "sites": [["Ca", "6c", 0, 0, 0.2512], ["B", "3a", 0, 0, 0], ["N", "6c", 0, 0, 0.0518], ["Br", "3b", 0, 0, 0.5]], "relaxed_in": "r²SCAN", "starting_structure": "a calculated one, made by putting other elements into a structure from the Materials Project or the Crystallography Open Database and relaxing it with the learned potential PET-OMat"}, "values": {"refractive_index_at_long_wavelengths": 1.88, "electronic_permittivity": 3.55, "refractive_index_at_589_nm": 1.92, "refractive_index_at_589_nm_by_polarisation": {"across c": 1.87, "along c": 2.03}, "birefringence_at_long_wavelengths": 0.149, "birefringence_at_589_nm": 0.166, "abbe_number": 31, "onset_of_direct_absorption_at_1_per_μm_eV": 5.23, "onset_above_band_gap_eV": 1.06, "onset_of_direct_absorption_at_10_per_μm_eV": 5.67, "direct_absorption_at_589_nm_per_μm": 0, "efficiency_of_an_ideal_solar_cell_0.5_μm_thick_by_direct_absorption_percent": 0.0}, "ground_state": {"method": "r²SCAN", "program": "dft", "energy_above_hull_meV_per_atom": 0, "magnetic_order": "none"}, "notes_on_the_results": {"notes": ["Every transition is moved up by 0.69 eV, which makes the least direct gap 4.50 eV, as in HSE06. The band gap in HSE06 is 4.17 eV, and without phonons nothing is absorbed between the two.", "The transition across r²SCAN's least direct gap, at Γ, is forbidden or nearly so: its Kane energy 2|p|²/m is under 0.01 eV. The first transition at that point whose mean Kane energy is 1 eV or more lies 1.30 eV higher.", "Direct absorption that is under 1 per μm, but can still matter in a thick piece, begins at the least direct gap of 4.50 eV.", "Some polarisation reaches 1 per μm at 5.09 eV, and at 5.50 eV all of them do, a spread of 0.41 eV. By axis, it is first reached at 5.50 eV across c and 5.09 eV along c.", "Up to 12 eV, the mean ε₂, smoothed by 0.1 eV, has peaks of 3.8 at 6.0 eV, 4.0 at 7.0 eV, 6.0 at 8.5 eV and 6.6 at 9.5 eV."]}, "run_times": {"this_property": ["HSE06 single point with band energies (6 atoms, 50 k-points, bands at 2 k-points): 7 s on 16 vCPUs (AMD EPYC).", "r²SCAN single point with independent-particle optics (6 atoms, 196 k-points, 53 bands, k·p interpolation between the k-points): 17 s on 4 vCPUs (Intel Xeon).", "r²SCAN single point with independent-particle optics (6 atoms, 196 k-points, 1 k-point for the optics, 23 empty bands): 6 s on 4 vCPUs (Intel Xeon).", "Together these used 3.4 vCPU-minutes."]}}